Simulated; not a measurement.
{"formula": "C6H4BaN2O5", "space_group": "P-1", "property": "band gap", "method": {"name": "HSE06, without phonons or spin–orbit coupling, but for the values that name the coupling", "program": "dft"}, "notes": ["The nitrate ion also absorbs light near 4.1 eV, by an excitation within the ion, which a band gap leaves out (in water at 303 nm: Holliman et al., 2017, Sci. Rep. 7, 11105).", "Coordinates of k are in the reciprocal axes of the conventional cell."], "structure": {"cell": {"a": 5.577, "b": 7.897, "c": 9.776, "alpha": 94.11, "beta": 106.26, "gamma": 97.04}, "sites": [["Ba", "2i", 0.1803, 0.2837, 0.4484], ["C", "2i", 0.0648, 0.2348, 0.9089], ["C", "2i", 0.1131, 0.1956, 0.0491], ["C", "2i", 0.1407, 0.6814, 0.1468], ["C", "2i", 0.1881, 0.616, 0.2911], ["C", "2i", 0.229, 0.6893, 0.9215], ["C", "2i", 0.2947, 0.6479, 0.0614], ["O", "2i", 0.0087, 0.6001, 0.3464], ["O", "2i", 0.2235, 0.0152, 0.6297], ["O", "2i", 0.3722, 0.7736, 0.6352], ["O", "2i", 0.3791, 0.9886, 0.3518], ["O", "2i", 0.3986, 0.5679, 0.3446], ["N", "2i", 0.0261, 0.7639, 0.8651], ["N", "2i", 0.4069, 0.9346, 0.6383], ["H", "2i", 0.1839, 0.2016, 0.8437], ["H", "2i", 0.2718, 0.1303, 0.0962], ["H", "2i", 0.3378, 0.6576, 0.8495], ["H", "2i", 0.4579, 0.5853, 0.1033]], "relaxed_in": "r²SCAN+rVV10", "starting_structure": "a measured one from the Crystallography Open Database"}, "values": {"band_gap_eV": 4.45, "gap_type": "direct", "valence_top_at": "zone-boundary point k = (0.5, −0.5, 0)", "conduction_bottom_at": "zone-boundary point k = (0.5, −0.5, 0)", "least_direct_gap_eV": 4.45, "band_gap_with_spin_orbit_eV": 4.45}, "ground_state": {"method": "r²SCAN+rVV10", "program": "dft", "energy_above_hull_meV_per_atom": 395, "band_gap_eV": 3.68, "magnetic_order": "none"}, "notes_on_the_results": {"notes": ["The valence bands are as high at the zone-boundary point k = (−0.5, 0.5, 0.5), to within 0.01 eV.", "The conduction bands are as low at a point near k = (−0.47, 0.3, 0.11), to within 0.01 eV.", "Spin–orbit coupling doesn't change the gap in r²SCAN on this structure, and so is taken not to change HSE06's."], "on_the_method": {"known_error": "In our tests on crystals other than halides to which it gave 4 to 6 eV, HSE06 missed 14 measured band gaps by 0.4 eV on average, nearly always too narrow, and 28 edges of absorption by as much, either way."}}, "run_times": {"this_property": ["HSE06 single point with band energies (36 atoms, 18 k-points, bands at 9 k-points): 36 s on 16 vCPUs (AMD EPYC).", "r²SCAN single point, 2 runs (36 atoms): 8 s (24 k-points) and 19 s (108 k-points) on 16 vCPUs (AMD EPYC).", "r²SCAN single point with band energies, 3 runs (36 atoms, 24 k-points): from 10 s (bands at 15 k-points) to 19 s (bands at 63 k-points) on 16 vCPUs (AMD EPYC), summing to 47 s.", "r²SCAN+SOC single point with band energies (36 atoms, 24 k-points, with a search for the band edges over many further k-points): 48 s on 16 vCPUs (AMD EPYC).", "Together these used 42 vCPU-minutes.", "Of these, the runs added for a study of the band edges with spin–orbit coupling (methods run: r²SCAN, r²SCAN+SOC) used 33 vCPU-minutes.", "A calculation may also rest on runs that weren't added for it."]}}